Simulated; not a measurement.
{"material": "amorphous Si₁O₀.₈N₀.₈ on SiGe₃", "family": "amorphous insulators on silicon, germanium and other cubic channels", "design": {"channel": "SiGe3", "host": "Si", "guest": null, "share": 0.4, "nitrogen": 0.5}, "what": "one periodic stack of amorphous Si₁O₀.₈N₀.₈ and SiGe₃(001), with two interfaces", "formula": "Ge64N52O52Si81", "method": "A stack is periodic, with two abrupt interfaces on SiGe₃(001), and has no native oxide, interlayer, hydrogen or fixed charge. The insulator has just enough extra anions to take the electrons of the faces' cut bonds. The channel is an unstrained, ordered cell of eight atoms, and not a random alloy. The insulator was melted and quenched between the faces by the learned potential PET-MAD, with every mass set to 25 u, under restraints that keep the channel whole, its back bonds free of anions, the anions apart and the film unpolarised. Then r²SCAN relaxed it for up to about eight steps at one k-point, with the channel's inner planes held, and lined up the two sides by the potentials at their atoms. The insulator's edges are medians over 5 cells of the glass alone, which PET-MAD quenched and r²SCAN relaxed. They are from PBE0 with 1/ε∞ of exact exchange, in one snapshot of PET-MAD's zero-point and 300 K vibrations. The channel's edges are HSE06's at r²SCAN's lattice, with the valence edge raised as spin–orbit coupling raises r²SCAN's. The code is our DFT code, but for the channel's lattice and spin–orbit shift and the glass's ε∞, which are VASP's.", "check_against_measurements": {"summary": "This method failed its check, against internal photoemission from one group on 12 channels and photoemission from seven groups on silicon. Between channels, a change in the insulator's conduction edge over the channel's valence edge was 0.68 eV off (root mean square), where 0.5 was allowed and predicting no change gives 0.70. A change of insulator was 0.69 eV off for electrons, against 0.64, and 0.87 for holes, against 0.92. Without silica, both were about twice as far off as predicting no change. Against internal photoemission, the conduction edges of insulators other than silica lay 0.5 eV too low on silicon, on average, and 0.5 eV too high on germanium. Barriers for holes were 0.7 eV too high on average, and Al₂O₃'s and HfO₂'s on silicon 0.9 to 2.3 eV too high. Nine of the alloy channels weren't compared, SiGe among them. The channel's gap, which the barrier for electrons subtracts, is unchecked, as are the density, the permittivity and the bonds.", "properties": {}}, "caveats": ["The potential feels no long-range field, and it sets where the ions near the interface end up, and so the interface's dipole. Melting eight pairs again in r²SCAN moved their mean barriers by up to 0.7 eV, and the standard errors leave that out.", "A stack has a gap if r²SCAN gives it over 0.3 eV at its one k-point. The others are averaged in, and the mean is unsound if they are the majority.", "By our own rule, a cell is partly crystallised if its cations' strongest Bragg peak is over half a perfect crystal's. Glassy ones have 0.15 to 0.4 of it, and some lie between.", "The hybrid's gaps of these glasses can miss those of real films by about 2 eV either way. Silica's is 9.9 eV against a measured 8.9 (Afanas'ev and Stesmans, 2000)."], "this_stack": {"electron_barrier_ev": null, "hole_barrier_ev": null, "r2scan_gap_at_one_k_point_ev": 0.278}, "mean_of_all_stacks": {"electron_barrier_ev": null, "hole_barrier_ev": null, "percent_with_a_gap": 10.0}, "partly_crystallised": false, "strongest_bragg_peak_of_the_cations": 0.287, "mean_atom_of_the_channel_faces": {"bonds_to_insulator_anions": 1.938, "bonds_to_insulator_cations": 0.25, "bonds_along_the_face": 0.125, "share_with_under_four_bonds": 0.0}, "largest_force_left_ev_angstrom": 1.346, "quench_ps": 13.8, "structure_from_learned_potential": {"lattice_angstrom": [[11.229, 0.0, 0.0], [0.0, 11.229, 0.0], [0.0, 0.0, 32.652]], "sites_fractional": [["Ge", 0.0313, 0.015, 0.4536], ["Ge", 0.2282, 0.2315, 0.4353], ["Ge", 0.9453, 0.4441, 0.4289], ["Ge", 0.2959, 0.7623, 0.434], ["Ge", 0.4915, 0.0002, 0.4245], ["Ge", 0.7763, 0.2879, 0.4281], ["Ge", 0.5318, 0.5229, 0.4295], ["Ge", 0.722, 0.7483, 0.4246], ["Ge", 0.3623, 0.1299, 0.3851], ["Ge", 0.3815, 0.6199, 0.3853], ["Ge", 0.8858, 0.117, 0.3947], ["Ge", 0.8735, 0.6224, 0.3899], ["Si", 0.1195, 0.3732, 0.3903], ["Si", 0.1303, 0.8774, 0.3982], ["Si", 0.6338, 0.3834, 0.3843], ["Si", 0.6216, 0.8847, 0.3802], ["Si", 0.2423, 0.995, 0.3467], ["Si", 0.2461, 0.496, 0.3467], ["Si", 0.7578, 0.0052, 0.3453], ["Si", 0.7526, 0.5055, 0.343], ["Ge", 0.0009, 0.2455, 0.3463], ["Ge", 0.0063, 0.755, 0.3496], ["Ge", 0.5003, 0.2539, 0.3455], ["Ge", 0.4996, 0.7515, 0.342], ["Ge", 0.1264, 0.1236, 0.3009], ["Ge", 0.3736, 0.3764, 0.3009], ["Ge", 0.1264, 0.6236, 0.3009], ["Ge", 0.3736, 0.8764, 0.3009], ["Ge", 0.6264, 0.1236, 0.3009], ["Ge", 0.8736, 0.3764, 0.3009], ["Ge", 0.6264, 0.6236, 0.3009], ["Ge", 0.8736, 0.8764, 0.3009], ["Ge", 0.0014, 0.9986, 0.257], ["Ge", 0.2486, 0.2514, 0.257], ["Ge", 0.0014, 0.4986, 0.257], ["Ge", 0.2486, 0.7514, 0.257], ["Ge", 0.5014, 0.9986, 0.257], ["Ge", 0.7486, 0.2514, 0.257], ["Ge", 0.5014, 0.4986, 0.257], ["Ge", 0.7486, 0.7514, 0.257], ["Ge", 0.3736, 0.1236, 0.214], ["Ge", 0.3736, 0.6236, 0.214], ["Ge", 0.8736, 0.1236, 0.214], ["Ge", 0.8736, 0.6236, 0.214], ["Si", 0.1264, 0.3764, 0.214], ["Si", 0.1264, 0.8764, 0.214], ["Si", 0.6264, 0.3764, 0.214], ["Si", 0.6264, 0.8764, 0.214], ["Si", 0.2486, 0.9986, 0.172], ["Si", 0.2486, 0.4986, 0.172], ["Si", 0.7486, 0.9986, 0.172], ["Si", 0.7486, 0.4986, 0.172], ["Ge", 0.0014, 0.2514, 0.1719], ["Ge", 0.0014, 0.7514, 0.1719], ["Ge", 0.5014, 0.2514, 0.1719], ["Ge", 0.5014, 0.7514, 0.1719], ["Ge", 0.1264, 0.1236, 0.129], ["Ge", 0.3736, 0.3764, 0.129], ["Ge", 0.1264, 0.6236, 0.129], ["Ge", 0.3736, 0.8764, 0.129], ["Ge", 0.6264, 0.1236, 0.129], ["Ge", 0.8736, 0.3764, 0.129], ["Ge", 0.6264, 0.6236, 0.129], ["Ge", 0.8736, 0.8764, 0.129], ["Ge", 0.0137, 0.9926, 0.0846], ["Ge", 0.2421, 0.2526, 0.0815], ["Ge", 0.0065, 0.4993, 0.0819], ["Ge", 0.2513, 0.7451, 0.0842], ["Ge", 0.4978, 0.0079, 0.0868], ["Ge", 0.7493, 0.2498, 0.0877], ["Ge", 0.5039, 0.4981, 0.0874], ["Ge", 0.7553, 0.7464, 0.088], ["Ge", 0.3679, 0.1181, 0.0401], ["Ge", 0.3774, 0.6128, 0.0431], ["Ge", 0.8836, 0.1292, 0.0487], ["Ge", 0.874, 0.6283, 0.0413], ["Si", 0.1266, 0.3812, 0.0335], ["Si", 0.1383, 0.8697, 0.0384], ["Si", 0.6338, 0.3804, 0.047], ["Si", 0.6419, 0.8884, 0.0531], ["Si", 0.2944, 0.9546, 0.9981], ["Si", 0.2808, 0.4838, 0.9933], ["Si", 0.7773, 0.989, 0.0106], ["Si", 0.7674, 0.4817, 0.0031], ["Ge", 0.9689, 0.2642, 0.9973], ["Ge", 0.9831, 0.7696, 0.9963], ["Ge", 0.4857, 0.2757, 0.0086], ["Ge", 0.517, 0.7615, 0.0172], ["Si", 0.409, 0.4431, 0.7512], ["Si", 0.7801, 0.1589, 0.8727], ["Si", 0.4825, 0.5391, 0.6881], ["Si", 0.8954, 0.12, 0.5282], ["Si", 0.8296, 0.3896, 0.9234], ["O", 0.4503, 0.3233, 0.5439], ["N", 0.0705, 0.1142, 0.8712], ["N", 0.7701, 0.836, 0.8083], ["N", 0.345, 0.3183, 0.7575], ["Si", 0.6629, 0.3597, 0.7169], ["N", 0.9092, 0.1567, 0.5765], ["O", 0.4474, 0.2568, 0.8263], ["N", 0.6952, 0.2782, 0.475], ["Si", 0.0222, 0.8616, 0.6149], ["Si", 0.6315, 0.9057, 0.8088], ["N", 0.101, 0.3233, 0.882], ["N", 0.7252, 0.8006, 0.5359], ["N", 0.6638, 0.2665, 0.7597], ["Si", 0.9013, 0.7922, 0.8295], ["Si", 0.3165, 0.5707, 0.8249], ["N", 0.0088, 0.6803, 0.9498], ["O", 0.2006, 0.6573, 0.6704], ["Si", 0.6035, 0.7816, 0.7048], ["O", 0.3121, 0.2711, 0.6764], ["N", 0.513, 0.0097, 0.9307], ["Si", 0.4941, 0.6519, 0.6255], ["O", 0.4083, 0.544, 0.7882], ["Si", 0.1977, 0.4633, 0.5669], ["O", 0.4955, 0.1119, 0.6969], ["Si", 0.5773, 0.3046, 0.9141], ["N", 0.9356, 0.6856, 0.7935], ["Si", 0.5108, 0.0262, 0.7377], ["Si", 0.615, 0.1124, 0.9418], ["O", 0.951, 0.7994, 0.6544], ["Si", 0.1463, 0.6431, 0.93], ["N", 0.8792, 0.125, 0.7498], ["O", 0.1576, 0.5827, 0.5917], ["O", 0.9418, 0.2411, 0.5034], ["O", 0.2306, 0.1782, 0.8121], ["O", 0.0473, 0.4778, 0.8154], ["Si", 0.8096, 0.7516, 0.7643], ["Si", 0.8196, 0.332, 0.665], ["Si", 0.7865, 0.4613, 0.5864], ["Si", 0.6133, 0.6456, 0.9408], ["O", 0.5079, 0.6373, 0.5316], ["N", 0.2718, 0.4391, 0.8475], ["Si", 0.1825, 0.5409, 0.6989], ["N", 0.9094, 0.2097, 0.6636], ["Si", 0.9653, 0.3764, 0.5202], ["O", 0.786, 0.8533, 0.4596], ["N", 0.3954, 0.6309, 0.865], ["Si", 0.9764, 0.1466, 0.6193], ["O", 0.2783, 0.1717, 0.5568], ["O", 0.3202, 0.9638, 0.8782], ["O", 0.8604, 0.9978, 0.6818], ["Si", 0.6908, 0.3137, 0.8075], ["N", 0.2949, 0.4916, 0.5281], ["Si", 0.2627, 0.1233, 0.5083], ["O", 0.2405, 0.9847, 0.9531], ["Si", 0.2054, 0.3324, 0.6485], ["N", 0.639, 0.638, 0.8878], ["Si", 0.5765, 0.7586, 0.5463], ["Si", 0.3649, 0.2682, 0.5799], ["O", 0.1965, 0.6463, 0.8112], ["O", 0.3597, 0.6859, 0.6122], ["O", 0.6558, 0.3983, 0.5892], ["N", 0.4129, 0.8625, 0.9887], ["Si", 0.9486, 0.6329, 0.9014], ["O", 0.5811, 0.7304, 0.5966], ["N", 0.13, 0.4253, 0.6763], ["O", 0.6782, 0.7194, 0.7442], ["O", 0.99, 0.9067, 0.8308], ["N", 0.8658, 0.27, 0.8952], ["N", 0.4411, 0.4866, 0.4735], ["O", 0.4726, 0.6069, 0.9449], ["Si", 0.7486, 0.1302, 0.7702], ["Si", 0.3585, 0.2051, 0.7872], ["O", 0.9856, 0.4653, 0.4813], ["Si", 0.7136, 0.5139, 0.8723], ["Si", 0.4682, 0.9596, 0.8819], ["N", 0.1444, 0.126, 0.469], ["O", 0.4717, 0.3792, 0.8936], ["Si", 0.3737, 0.3295, 0.8615], ["N", 0.5469, 0.4575, 0.7261], ["Si", 0.7973, 0.9188, 0.5039], ["N", 0.7394, 0.0689, 0.9675], ["O", 0.8498, 0.4212, 0.5452], ["O", 0.6818, 0.408, 0.9133], ["N", 0.7573, 0.1829, 0.8226], ["O", 0.8061, 0.398, 0.7111], ["N", 0.2668, 0.3702, 0.6016], ["Si", 0.378, 0.8736, 0.4988], ["O", 0.8936, 0.7452, 0.8769], ["N", 0.4998, 0.4957, 0.6385], ["O", 0.1128, 0.5793, 0.7413], ["N", 0.5185, 0.6832, 0.6782], ["N", 0.9452, 0.9862, 0.5013], ["N", 0.4089, 0.876, 0.4461], ["N", 0.5556, 0.2416, 0.9605], ["N", 0.9371, 0.8228, 0.5755], ["Si", 0.5235, 0.7141, 0.8621], ["N", 0.3183, 0.2548, 0.4821], ["N", 0.9905, 0.1578, 0.9526], ["N", 0.5527, 0.059, 0.4691], ["O", 0.711, 0.8263, 0.6751], ["Si", 0.5106, 0.8672, 0.9478], ["N", 0.4884, 0.8158, 0.8992], ["O", 0.855, 0.4233, 0.6283], ["O", 0.6263, 0.642, 0.4491], ["O", 0.885, 0.8115, 0.7288], ["O", 0.3045, 0.2214, 0.8856], ["Si", 0.0021, 0.9836, 0.8716], ["N", 0.6462, 0.1789, 0.8962], ["Si", 0.3789, 0.3778, 0.5037], ["O", 0.3435, 0.5262, 0.7121], ["O", 0.2983, 0.0561, 0.6567], ["N", 0.6384, 0.0139, 0.7694], ["Si", 0.1535, 0.0726, 0.6581], ["O", 0.7905, 0.6087, 0.585], ["O", 0.157, 0.808, 0.6136], ["Si", 0.5684, 0.3554, 0.6268], ["Si", 0.3564, 0.6377, 0.9168], ["Si", 0.8796, 0.0479, 0.9453], ["Si", 0.0694, 0.5999, 0.7878], ["O", 0.5647, 0.9868, 0.8461], ["Si", 0.1206, 0.4547, 0.8583], ["Si", 0.3855, 0.5996, 0.5063], ["O", 0.8932, 0.9252, 0.9798], ["Si", 0.4007, 0.1643, 0.6627], ["N", 0.7494, 0.0624, 0.5182], ["N", 0.2536, 0.5461, 0.9467], ["Si", 0.9339, 0.1072, 0.7037], ["O", 0.4073, 0.0759, 0.7695], ["N", 0.2518, 0.7532, 0.9225], ["N", 0.2893, 0.9809, 0.5128], ["N", 0.467, 0.2328, 0.6194], ["O", 0.1251, 0.2072, 0.6355], ["O", 0.6914, 0.5578, 0.9696], ["Si", 0.2174, 0.6813, 0.6215], ["O", 0.0845, 0.9037, 0.9028], ["N", 0.6882, 0.4412, 0.8303], ["O", 0.5119, 0.8865, 0.7217], ["N", 0.314, 0.7269, 0.4912], ["O", 0.3771, 0.3783, 0.9905], ["Si", 0.659, 0.1398, 0.4864], ["O", 0.0798, 0.3937, 0.5499], ["N", 0.051, 0.0091, 0.6264], ["N", 0.8571, 0.3822, 0.9752], ["N", 0.8624, 0.0278, 0.8931], ["Si", 0.2277, 0.9014, 0.9117], ["Si", 0.1842, 0.2031, 0.8577], ["Si", 0.8516, 0.8578, 0.6831], ["N", 0.085, 0.5793, 0.8875], ["Si", 0.8257, 0.7385, 0.5679], ["O", 0.0831, 0.0806, 0.7023], ["O", 0.4914, 0.8642, 0.531], ["N", 0.8501, 0.5207, 0.8982], ["Si", 0.0077, 0.2212, 0.9021], ["N", 0.6179, 0.7761, 0.9681], ["N", 0.6608, 0.3116, 0.6666], ["O", 0.5482, 0.782, 0.8189]]}, "structure_after_r2scan": {"lattice_angstrom": [[11.229, 0.0, 0.0], [0.0, 11.229, 0.0], [0.0, 0.0, 32.652]], "sites_fractional": [["Ge", 0.073, 0.0015, 0.4604], ["Ge", 0.2286, 0.24, 0.429], ["Ge", 0.94, 0.4448, 0.4264], ["Ge", 0.2869, 0.7552, 0.4276], ["Ge", 0.4865, 0.9937, 0.4266], ["Ge", 0.7783, 0.2789, 0.4294], ["Ge", 0.5321, 0.5229, 0.4288], ["Ge", 0.731, 0.7477, 0.4297], ["Ge", 0.3646, 0.1265, 0.3848], ["Ge", 0.3855, 0.6166, 0.3815], ["Ge", 0.8791, 0.1204, 0.3885], ["Ge", 0.8685, 0.6226, 0.3895], ["Si", 0.1173, 0.3807, 0.3884], ["Si", 0.126, 0.8791, 0.3939], ["Si", 0.6326, 0.3778, 0.3843], ["Si", 0.6262, 0.8842, 0.3847], ["Si", 0.2446, 0.9959, 0.3452], ["Si", 0.246, 0.4964, 0.3444], ["Si", 0.7537, 0.0013, 0.3442], ["Si", 0.7497, 0.503, 0.3431], ["Ge", 0.0025, 0.2481, 0.3448], ["Ge", 0.0011, 0.7528, 0.3482], ["Ge", 0.4996, 0.2525, 0.3449], ["Ge", 0.5055, 0.7557, 0.3428], ["Ge", 0.1264, 0.1236, 0.3009], ["Ge", 0.3736, 0.3764, 0.3009], ["Ge", 0.1264, 0.6236, 0.3009], ["Ge", 0.3736, 0.8764, 0.3009], ["Ge", 0.6264, 0.1236, 0.3009], ["Ge", 0.8736, 0.3764, 0.3009], ["Ge", 0.6264, 0.6236, 0.3009], ["Ge", 0.8736, 0.8764, 0.3009], ["Ge", 0.0014, 0.9986, 0.257], ["Ge", 0.2486, 0.2514, 0.257], ["Ge", 0.0014, 0.4986, 0.257], ["Ge", 0.2486, 0.7514, 0.257], ["Ge", 0.5014, 0.9986, 0.257], ["Ge", 0.7486, 0.2514, 0.257], ["Ge", 0.5014, 0.4986, 0.257], ["Ge", 0.7486, 0.7514, 0.257], ["Ge", 0.3736, 0.1236, 0.214], ["Ge", 0.3736, 0.6236, 0.214], ["Ge", 0.8736, 0.1236, 0.214], ["Ge", 0.8736, 0.6236, 0.214], ["Si", 0.1264, 0.3764, 0.214], ["Si", 0.1264, 0.8764, 0.214], ["Si", 0.6264, 0.3764, 0.214], ["Si", 0.6264, 0.8764, 0.214], ["Si", 0.2486, 0.9986, 0.172], ["Si", 0.2486, 0.4986, 0.172], ["Si", 0.7486, 0.9986, 0.172], ["Si", 0.7486, 0.4986, 0.172], ["Ge", 0.0014, 0.2514, 0.1719], ["Ge", 0.0014, 0.7514, 0.1719], ["Ge", 0.5014, 0.2514, 0.1719], ["Ge", 0.5014, 0.7514, 0.1719], ["Ge", 0.1264, 0.1236, 0.129], ["Ge", 0.3736, 0.3764, 0.129], ["Ge", 0.1264, 0.6236, 0.129], ["Ge", 0.3736, 0.8764, 0.129], ["Ge", 0.6264, 0.1236, 0.129], ["Ge", 0.8736, 0.3764, 0.129], ["Ge", 0.6264, 0.6236, 0.129], ["Ge", 0.8736, 0.8764, 0.129], ["Ge", 0.009, 0.9954, 0.0833], ["Ge", 0.2403, 0.2519, 0.0805], ["Ge", 0.0028, 0.5003, 0.0809], ["Ge", 0.2493, 0.7454, 0.0831], ["Ge", 0.4962, 0.0081, 0.0857], ["Ge", 0.7465, 0.2508, 0.0868], ["Ge", 0.5007, 0.4991, 0.0862], ["Ge", 0.7534, 0.747, 0.0874], ["Ge", 0.3625, 0.1149, 0.0373], ["Ge", 0.3702, 0.6093, 0.0402], ["Ge", 0.8726, 0.1248, 0.0454], ["Ge", 0.8636, 0.6237, 0.0387], ["Si", 0.1181, 0.378, 0.0315], ["Si", 0.1308, 0.8681, 0.0364], ["Si", 0.6249, 0.3759, 0.0445], ["Si", 0.6335, 0.8817, 0.0505], ["Si", 0.2849, 0.9509, 0.9944], ["Si", 0.2701, 0.4797, 0.9898], ["Si", 0.763, 0.9854, 0.0065], ["Si", 0.7547, 0.4773, 0.9991], ["Ge", 0.9565, 0.259, 0.9931], ["Ge", 0.9736, 0.764, 0.9929], ["Ge", 0.4753, 0.2744, 0.0044], ["Ge", 0.5076, 0.7579, 0.0135], ["Si", 0.3843, 0.435, 0.7464], ["Si", 0.763, 0.1521, 0.8678], ["Si", 0.4572, 0.5312, 0.6838], ["Si", 0.8942, 0.1262, 0.5213], ["Si", 0.8128, 0.3833, 0.9192], ["O", 0.4389, 0.3233, 0.5401], ["N", 0.0497, 0.1085, 0.8657], ["N", 0.7554, 0.8348, 0.7998], ["N", 0.3165, 0.3111, 0.7504], ["Si", 0.6415, 0.3542, 0.7123], ["N", 0.9071, 0.1786, 0.5678], ["O", 0.4228, 0.2525, 0.8197], ["N", 0.6743, 0.2502, 0.4684], ["Si", 0.9849, 0.8638, 0.6006], ["Si", 0.6133, 0.899, 0.803], ["N", 0.0785, 0.3176, 0.8748], ["N", 0.6796, 0.7929, 0.5333], ["N", 0.6454, 0.2611, 0.755], ["Si", 0.8835, 0.787, 0.8228], ["Si", 0.2977, 0.5659, 0.8201], ["N", 0.9922, 0.6803, 0.9445], ["O", 0.1642, 0.6545, 0.6643], ["Si", 0.575, 0.7756, 0.7002], ["O", 0.2912, 0.2595, 0.6698], ["N", 0.4991, 0.0023, 0.9256], ["Si", 0.4587, 0.6465, 0.6225], ["O", 0.3871, 0.5371, 0.7828], ["Si", 0.1785, 0.4513, 0.561], ["O", 0.4716, 0.1002, 0.6908], ["Si", 0.5596, 0.2977, 0.9086], ["N", 0.9192, 0.6854, 0.7852], ["Si", 0.4867, 0.0192, 0.7329], ["Si", 0.5987, 0.1069, 0.9372], ["O", 0.8956, 0.7964, 0.6346], ["Si", 0.1301, 0.6387, 0.9258], ["N", 0.8549, 0.114, 0.7419], ["O", 0.134, 0.5693, 0.5852], ["O", 0.9168, 0.2488, 0.4934], ["O", 0.2069, 0.1715, 0.8061], ["O", 0.0263, 0.4764, 0.8106], ["Si", 0.7937, 0.7492, 0.7558], ["Si", 0.7982, 0.326, 0.6604], ["Si", 0.7666, 0.4582, 0.5829], ["Si", 0.5988, 0.6386, 0.9365], ["O", 0.4724, 0.6358, 0.5287], ["N", 0.252, 0.4345, 0.8424], ["Si", 0.1595, 0.5342, 0.6925], ["N", 0.8862, 0.2025, 0.6569], ["Si", 0.9447, 0.3775, 0.5159], ["O", 0.8166, 0.8271, 0.4671], ["N", 0.378, 0.6256, 0.8599], ["Si", 0.9584, 0.1509, 0.6124], ["O", 0.2788, 0.1568, 0.5489], ["O", 0.3047, 0.9575, 0.8736], ["O", 0.8371, 0.988, 0.6731], ["Si", 0.6809, 0.3087, 0.8021], ["N", 0.2729, 0.4815, 0.5211], ["Si", 0.2541, 0.127, 0.5], ["O", 0.2295, 0.9786, 0.9491], ["Si", 0.1872, 0.3239, 0.6421], ["N", 0.6226, 0.6303, 0.883], ["Si", 0.5359, 0.7578, 0.5447], ["Si", 0.3527, 0.2597, 0.5742], ["O", 0.1785, 0.6409, 0.8048], ["O", 0.3252, 0.6833, 0.6082], ["O", 0.6348, 0.3987, 0.5852], ["N", 0.4028, 0.8584, 0.9848], ["Si", 0.9314, 0.6279, 0.8966], ["O", 0.5455, 0.7255, 0.5942], ["N", 0.1108, 0.4198, 0.6679], ["O", 0.6584, 0.7164, 0.7379], ["O", 0.9732, 0.9006, 0.8263], ["N", 0.8468, 0.2642, 0.8902], ["N", 0.4278, 0.4876, 0.469], ["O", 0.4578, 0.6006, 0.9398], ["Si", 0.7274, 0.1223, 0.7644], ["Si", 0.334, 0.2007, 0.7813], ["O", 0.9695, 0.4726, 0.4788], ["Si", 0.6981, 0.5071, 0.8676], ["Si", 0.4522, 0.9525, 0.8774], ["N", 0.1327, 0.1526, 0.4639], ["O", 0.4548, 0.3708, 0.8873], ["Si", 0.3528, 0.3237, 0.856], ["N", 0.5222, 0.4485, 0.7208], ["Si", 0.8266, 0.9047, 0.5105], ["N", 0.723, 0.0627, 0.963], ["O", 0.8288, 0.4255, 0.5403], ["O", 0.6647, 0.4007, 0.9079], ["N", 0.7432, 0.1755, 0.8171], ["O", 0.7854, 0.3917, 0.7063], ["N", 0.2484, 0.3564, 0.5945], ["Si", 0.3457, 0.8668, 0.4941], ["O", 0.8753, 0.7355, 0.8697], ["N", 0.4709, 0.4896, 0.6337], ["O", 0.0912, 0.5683, 0.7354], ["N", 0.4886, 0.6762, 0.6746], ["N", 0.9612, 0.9955, 0.4993], ["N", 0.3962, 0.8667, 0.4423], ["N", 0.5396, 0.2367, 0.9554], ["N", 0.8916, 0.8358, 0.5574], ["Si", 0.5076, 0.7066, 0.8575], ["N", 0.325, 0.2514, 0.475], ["N", 0.9726, 0.1544, 0.9474], ["N", 0.5348, 0.0355, 0.4756], ["O", 0.6751, 0.8249, 0.6682], ["Si", 0.498, 0.8602, 0.9432], ["N", 0.4739, 0.8093, 0.8943], ["O", 0.8359, 0.4166, 0.6237], ["O", 0.6247, 0.6408, 0.4485], ["O", 0.8635, 0.7911, 0.7152], ["O", 0.2822, 0.216, 0.8796], ["Si", 0.9845, 0.9763, 0.8675], ["N", 0.6286, 0.1717, 0.8909], ["Si", 0.3715, 0.3757, 0.4993], ["O", 0.3175, 0.5194, 0.7066], ["O", 0.2751, 0.046, 0.6477], ["N", 0.6163, 0.0069, 0.7634], ["Si", 0.1299, 0.0608, 0.6493], ["O", 0.7743, 0.607, 0.5838], ["O", 0.1103, 0.7913, 0.6011], ["Si", 0.5462, 0.3524, 0.6224], ["Si", 0.3409, 0.6331, 0.9124], ["Si", 0.8633, 0.0428, 0.9411], ["Si", 0.0511, 0.5953, 0.7818], ["O", 0.5456, 0.979, 0.8405], ["Si", 0.1011, 0.4511, 0.8531], ["Si", 0.3578, 0.5951, 0.5013], ["O", 0.8802, 0.9234, 0.9762], ["Si", 0.3795, 0.153, 0.6561], ["N", 0.7587, 0.0479, 0.5142], ["N", 0.2377, 0.5424, 0.9432], ["Si", 0.9096, 0.0961, 0.696], ["O", 0.3838, 0.0715, 0.7639], ["N", 0.2362, 0.748, 0.9174], ["N", 0.2456, 0.9771, 0.4955], ["N", 0.4506, 0.2241, 0.6139], ["O", 0.1037, 0.1992, 0.6289], ["O", 0.6754, 0.549, 0.9653], ["Si", 0.1817, 0.6731, 0.6153], ["O", 0.0698, 0.9003, 0.8986], ["N", 0.6751, 0.4365, 0.8247], ["O", 0.4837, 0.8789, 0.7179], ["N", 0.2855, 0.7202, 0.4842], ["O", 0.3683, 0.3767, 0.9844], ["Si", 0.6517, 0.1138, 0.4861], ["O", 0.0616, 0.3821, 0.5439], ["N", 0.0257, 0.005, 0.6152], ["N", 0.8435, 0.3775, 0.9706], ["N", 0.8451, 0.0213, 0.8888], ["Si", 0.2129, 0.8965, 0.9078], ["Si", 0.1618, 0.1976, 0.8517], ["Si", 0.8176, 0.8494, 0.6723], ["N", 0.0682, 0.5742, 0.8834], ["Si", 0.7797, 0.7364, 0.5642], ["O", 0.058, 0.064, 0.6929], ["O", 0.4413, 0.86, 0.5316], ["N", 0.8338, 0.5145, 0.8939], ["Si", 0.9889, 0.2159, 0.897], ["N", 0.6052, 0.7692, 0.9633], ["N", 0.6395, 0.3087, 0.6615], ["O", 0.5346, 0.7731, 0.8141]]}, "definitions": "The barrier for holes is the channel's valence edge less the insulator's, and that for electrons is the insulator's conduction edge less the channel's. By our own rule, the glass's valence edge passes over one filled level for every 20 anions, which in oxides usually puts it 0.2 to 0.7 eV under the highest, and with nitrogen can put it further. Its conduction edge passes over up to as many empty levels that are spread over fewer than ten atoms.", "notes_on_the_results": {"why_null": "Most of this design's stacks have no gap, so charge can cross their interfaces and pin the line-up. The mean barriers are left null, as are those of each stack with no gap."}, "run_times": ["r²SCAN and HSE06 on the channel's crystal in our DFT code (8 atoms): 227 s on 16 vCPUs (AMD EPYC).", "melt, quench and vibrations of the glass with PET-MAD, 6 runs (125 atoms): 1,807 to 3,124 s each on 4 vCPUs (AMD EPYC).", "r²SCAN relaxation of the glass in our DFT code, 5 runs (125 atoms): 89 to 434 s each on 16 vCPUs (AMD EPYC).", "levels of the glass in our DFT code, once with HSE06 and twice with dielectric-dependent PBE0, 5 runs (125 atoms): 281 to 481 s each on 16 vCPUs (AMD EPYC, Intel Xeon).", "r²SCAN relaxation of the glass in our DFT code, with no result: 279 s on 16 vCPUs (AMD EPYC).", "melt and quench of the insulator on the channel with PET-MAD, 10 runs (249 atoms): 1,032 to 2,041 s each on 16 vCPUs (AMD EPYC).", "r²SCAN relaxation of the stack in our DFT code, 10 runs (249 atoms): 217 to 442 s each on 16 vCPUs (AMD EPYC, Intel Xeon)."]}